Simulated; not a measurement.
{"formula": "BaF2", "space_group": "Pnma", "property": "point defect", "of": {"defect": "F vacancy", "site": ["F", "4c", 0.4699, 0.25, 0.8305]}, "method": {"name": "DD-RSH-CAM supercell at one k-point, with the atoms held where r²SCAN left them after a search in PBEsol, and corrected for its size", "program": "VASP 6.6.1, with our DFT code for the band gap and the permittivities, and pydefect 0.10.1 for the correction", "known_error": "Seven anion vacancies' levels were 0.2 eV from measured ones on average."}, "notes": ["In our tests on seven alkali halides, DD-RSH-CAM's gap was within 0.45 eV of the measured one in five, and 0.8 and 1.3 eV too wide in the two fluorides. So this gap may be too wide, and levels may lie nearer one edge or both than is given.", "The remaining notes are on the crystal's structure and ground state.", "A real form can lie above another if it is made at high pressure or temperature. DFT can also misrank two forms, as r²SCAN puts rutile above anatase, and hcp Co above bcc.", "The gap of a halide in r²SCAN is typically 25 to 35% too narrow, by our tests."], "structure": {"cell": {"a": 6.692, "b": 4.042, "c": 7.929}, "sites": [["Ba", "4c", 0.2492, 0.25, 0.1161], ["F", "4c", 0.3578, 0.25, 0.4308], ["F", "4c", 0.4699, 0.25, 0.8305]], "relaxed_in": "r²SCAN", "starting_structure": "a calculated one from the Materials Project"}, "values": {"host_band_gap_eV": 12.54, "stable_charges": [1, 0, -1], "transition_levels": [{"charges": "+1/0", "above_valence_band_eV": 9.32, "below_conduction_band_eV": 3.22}, {"charges": "0/-1", "above_valence_band_eV": 10.65, "below_conduction_band_eV": 1.89}]}, "ground_state": {"method": "r²SCAN", "program": "our DFT code", "energy_above_hull_meV_per_atom": 20, "magnetic_order": "none"}, "notes_on_the_results": {"notes": ["Charges from +1 to −1 were calculated, in a supercell of 48 atoms whose images lie 10.4 Å apart. There, at one mean-value k-point, away from Γ, VASP relaxed seven defect structures with PBEsol, and then, with r²SCAN, the best at each charge that the defect held. A relaxation stops, often at its first step in the second functional, once it is predicted to gain under 4 meV more in the first or 8 meV in the second, and that gain is counted. One that runs out of steps may have up to 50 meV left. The size correction (after Kumagai and Oba) uses a static permittivity of 10.1 to 11.3 by axis. Of two sites it is on the one that is lowest at a charge of +1, by 0.10 eV in PBEsol. Its other charges were started only there, and on another site its levels may differ.", "VASP then ran DD-RSH-CAM on three of the defect's structures and on the perfect cell, with the atoms held. Those are the states that were stable in r²SCAN or might become so, and the hybrid hasn't tested any other charge. The valence-band top is the perfect cell's highest level, moved by r²SCAN's step from its k-point to the true top, and the gap of 12.5 eV is DD-RSH-CAM's by our DFT code. DD-RSH-CAM's share of exact exchange falls from 100% at short range to 41% at long range, which is the inverse of the crystal's electronic permittivity, and is half way between at 0.3 Å.", "As the Fermi level rises through the gap, the defect's charge goes from +1 to 0, then −1. (+1/0) lies 9.32 eV above the valence-band top and 3.22 eV below the conduction-band bottom. (0/−1) lies 10.65 eV above the valence-band top and 1.89 eV below the conduction-band bottom.", "Counting from the valence-band top, the study from r²SCAN's energies, in HSE06's gap of 9.1 eV, has (+1/0) at 6.75 eV; (0/−1) at 8.14 eV. That puts (+1/0) 2.37 eV and (0/−1) 0.98 eV below HSE06's conduction-band bottom.", "At a charge of +1, its 5 nearest Ba (at first 2.70 to 3.02 Å away) move about 0.2 Å outwards, and its 6 nearest F (at first 3.09 to 3.26 Å away) move about 0.15 Å inwards. At a charge of 0, with one unpaired electron and 81% of the atoms' spin on five Ba, its 5 nearest Ba (at first 2.70 to 3.02 Å away) move about 0.05 Å outwards, and its 6 nearest F (at first 3.09 to 3.26 Å away) move by under 0.05 Å on average. At a charge of −1, its 5 nearest Ba (at first 2.70 to 3.02 Å away) move by under 0.05 Å on average, and its 6 nearest F (at first 3.09 to 3.26 Å away) move about 0.05 Å outwards.", "The remaining notes are on the crystal's structure and ground state.", "The crystal lies 20 meV per atom above another structure of this formula, a measured one (COD 9009004) in space group Fm-3m."]}, "run_times": {"this_property": ["Our DFT code, r²SCAN DFPT permittivity and Born charges with their ground state (12 atoms, 54 k-points, further k-points of its own for the field's response): 8 s on 16 vCPUs (AMD EPYC).", "Our DFT code, RPA@r²SCAN dielectric matrix at one q-point with its ground state (12 atoms, 2 k-points, 895 empty bands, 150 eV screening cutoff): 12 s on 16 vCPUs (AMD EPYC).", "Our DFT code, DD-RSH-CAM single point (12 atoms, 45 k-points): 35 s on 16 vCPUs (AMD EPYC).", "Our DFT code, r²SCAN single point (12 atoms, 54 k-points): 9 s on 4 vCPUs (AMD EPYC).", "Our DFT code, HSE06 single point (12 atoms, 45 k-points): 27 s on 16 vCPUs (AMD EPYC).", "Our DFT code, r²SCAN single point with band energies (12 atoms, 108 k-points, bands at 4 k-points): 12 s on 4 vCPUs (AMD EPYC).", "Our DFT code, r²SCAN DFPT Γ-point phonons, permittivity and Born charges with their ground state (12 atoms, 54 k-points, further k-points of its own for the field's response): 25 s on 16 vCPUs (AMD EPYC).", "pydefect, finite-size charge corrections, 8 runs: 2 to 4 s each on 4 vCPUs (AMD EPYC), summing to 22 s.", "Its runs, timed or not, include those on the perfect crystal, and the semilocal search for the defect's structures."]}}